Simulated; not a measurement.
{"formula": "AlTaO4", "space_group": "I4_1md", "property": "point defect", "of": {"defect": "Mg on Al's site"}, "method": {"name": "r²SCAN supercell at one k-point, searched from several starting structures in PBEsol, corrected for its size, and set against HSE06's band edges", "program": "VASP 6.6.1, with our DFT code for the band edges and the permittivity, and pydefect 0.10.1 for the correction", "known_error": "Twenty-four acceptors' levels were 0.26 eV from measured ones on average, and mostly too deep; formation energies were 0.5 eV off for Schottky and Frenkel pairs, nearly all in halides, and a like calculation of neutral oxygen vacancies was 0.8 eV off."}, "notes": ["Charges from +1 to −1 were calculated, in a supercell of 96 atoms whose images lie 10.9 Å apart. There, at one mean-value k-point, away from Γ, VASP relaxed nine defect structures with PBEsol, and then, with r²SCAN, the best at each charge that the defect held. A relaxation stops, often at its first step in the second functional, once it is predicted to gain under 4 meV more in the first or 8 meV in the second, and that gain is counted. One that runs out of steps may have up to 50 meV left. The size correction (after Kumagai and Oba) uses a static permittivity of 18 to 35 by axis.", "Only the nearest neighbours are listed, so longer bonds may be left out. In such a compound of Ta, HSE06's gap may be too wide as well as too narrow, and the levels' depths err with it. The edges' error also passes into the formation energies of charged states, and of those with a shallow or localised carrier.", "The remaining notes are on the crystal's structure and ground state.", "In a wide-gap oxide of Ti, V, Nb, Ta, Mo or W, the gap in r²SCAN is typically 0 to 15% below the measured edge of absorption, by our tests."], "caution": "Some of these results are doubtful; see the notes after them.", "structure": {"cell": {"a": 6.468, "c": 5.914}, "sites": [["Al", "4a", 0, 0, 0], ["Ta", "4a", 0, 0, 0.4895], ["O", "8b", 0, 0.1941, 0.7623], ["O", "8b", 0, 0.1997, 0.2486]], "relaxed_in": "r²SCAN", "starting_structure": "a calculated one from the Alexandria database"}, "values": {"host_band_gap_eV": 4.28, "stable_charges": [-1], "further_charges_may_be_stable": true, "transition_levels": [], "formation_energy_with_fermi_level_at_valence_band_top_eV": {"-1": 2.44}, "formation_energy_with_fermi_level_in_mid_gap_eV": 0.3, "growth_for_these_energies": {"favours_the_defect": "most", "chemical_potentials_from_elements_at_0_K_eV": {"Mg": -5.48, "Al": -6.62}, "in_equilibrium_with": ["the phases into which the crystal would decompose, in its place", "O₂ gas at 1000 K and 1 bar", "solid Al₂O₃ from the Materials Project", "solid Ta₂O₅ (structure by analogy)", "solid MgTa₂O₆ from the Materials Project"]}}, "ground_state": {"method": "r²SCAN", "program": "our DFT code", "energy_above_hull_meV_per_atom": 42, "magnetic_order": "none"}, "notes_on_the_results": {"notes": ["Aligned by the mean electrostatic potential, HSE06's valence-band top lies 0.77 eV below r²SCAN's, and its conduction-band bottom 0.31 eV above r²SCAN's, whose gap is 3.19 eV with the supercell's settings. These values leave out spin–orbit coupling, which narrows the ground state's gap by 0.03 eV. Unless it is said below, a deep level stays put while those edges move, so its depth changes by that edge's shift.", "It isn't known whether the defect can turn positive.", "At a charge of −1, it has 6 O at 2.01 to 2.09 Å, where Al had 6 O at 1.88 to 1.96 Å. At a charge of 0 the defect has the localised hole. 76% of its orbital is on one O. The O's bond to Ta, of 1.88 Å, lengthens by 0.25 Å, its bond to Al, of 1.89 Å, lengthens by 0.04 Å, and its bond to Mg, of 2.08 Å, lengthens by 0.02 Å.", "These energies put the crystal 14 meV per atom above its competing phases of other formulas, which is within the functional's error, so it is taken as level with them, which narrows the chemical potentials' range or fixes them.", "The following capture's numbers are only for information, and aren't settled, since the energy of one of its two charges isn't. At a charge of 0 the defect can capture an electron from the conduction-band bottom, which frees 3.76 eV. The atoms then move, by 3.8 amu^½ Å in mass-weighted distance, and give 1.47 eV to phonons, so the emission peaks at 2.29 eV. Of that relaxation, 0.38 eV is the correction for the cell's size, mostly for the ions' polarisation beyond it. The motion and its forces are only those within the cell. By the forces that set off that motion, the phonons' mean energy is 58 meV, and so the Huang–Rhys factor is 25. That makes the band 0.69 eV wide at half its height in the cold, and 0.77 eV at 300 K. The two states' parabolas cross 0.89 eV up, which is the classical barrier to capture without light. Any error in HSE06's gap passes into these energies.", "A hole traps itself beside it by 0.52 eV, and in the perfect crystal by 0.43 eV, so the defect hardly binds it, and the energy and levels at a charge of 0 aren't counted.", "These numbers aren't settled, and are only for information. With the Fermi level at the valence-band top, the formation energy came out at 4.26 eV at a charge of +1 and 1.92 eV at 0. A localised carrier's energy is from an orbital of the distorted cell without it, and moves with its band edge from r²SCAN to HSE06. Counted from the valence-band top, the runs put the level (0/−1) at 0.52 eV.", "O₂ is taken as no richer than at 1000 K and 1 bar, and all else is at 0 K. With the Fermi level less than 1.84 eV below the conduction-band bottom its energy is below zero, so it would form until it had pushed the Fermi level back.", "The remaining notes are on the crystal's structure and ground state.", "The crystal lies 42 meV per atom above another structure of this formula, a measured one (COD 9004254) in space group Pbcn."]}, "run_times": {"this_property": ["Our DFT code, r²SCAN single point (12 atoms, 72 k-points): 15 s on 4 vCPUs (Intel Xeon).", "Our DFT code, HSE06 single point (12 atoms, 45 k-points): 11 s on 16 vCPUs (AMD EPYC).", "Our DFT code, r²SCAN single point with band energies (12 atoms, 192 k-points, bands at 4 k-points): 7 s on 4 vCPUs (Intel Xeon).", "Our DFT code, r²SCAN DFPT Γ-point phonons, permittivity and Born charges with their ground state (12 atoms, 72 k-points, further k-points of its own for the field's response): 22 s on 16 vCPUs (AMD EPYC).", "pydefect, finite-size charge corrections, 15 runs: 1 to 4 s each on 4 vCPUs (AMD EPYC), summing to 35 s.", "Its runs, timed or not, include those on the perfect crystal, and any on an element, but not those behind its hull of competing phases."]}}